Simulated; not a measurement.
{"formula": "La3Mg4Cu4", "space_group": "Immm", "property": "relaxed structure and formation energy", "method": {"name": "r²SCAN", "program": "dft", "known_error": "On alloys and other crystals with few anions or none in our tests, it missed measured formation enthalpies by 0.05 eV per atom and volumes by 1.5% on average. Its competing phases and elements may have used any of our builds. Put on one zero, their energies agreed within 0.13 meV per atom in nine of ten, but about one magnetic run in fifty ended in another state."}, "notes": ["A learned potential took the relaxation's first steps, and DFT finished it. No distortion of lower symmetry was looked for, except any that an order of spins or orbitals brings, so the crystal may be unstable against one.", "The hull is built from a list of measured and predicted phases of these elements, in the same method. Most of those were relaxed by a learned potential and then loosely by DFT, which in a few left the potential's cell as it was.", "In our tests the cohesive energies of 22 transition metals missed by 0.4 eV per atom on average, and a compound carries its elements' errors in proportion.", "The states at the Fermi level are averaged over about 0.1 eV.", "A label such as La1 counts that element's sites, in the structure's order.", "The formation energy is relative to double hcp La, hcp Mg and fcc Cu.", "Our list of phases has no other structure of this formula, so none was compared."], "values": {"formation_energy_eV_per_atom": -0.128, "energy_above_hull_meV_per_atom": 50, "cohesive_energy_eV_per_atom": 3.24, "band_gap_eV": 0.0, "states_at_fermi_level_per_eV_per_atom": 0.73, "unenhanced_sommerfeld_coefficient_mJ_per_K2_per_mol_of_atoms": 1.72, "density_g_per_cm3": 5.13, "volume_Å3_per_atom": 22.61, "magnetic_order": "none", "dimensions_of_bonding": 3, "is_polar": false, "nearest_neighbours_Å": {"Mg–Cu": 2.68, "La–Cu": 3.05}, "neighbours": {"La1": "6 Cu (4 at 3.15 and 2 at 3.55 Å), 8 Mg at 3.67 Å and 2 La at 4.00 Å", "La2": "6 Cu (2 at 3.05 and 4 at 3.11 Å), 3 La (1 at 3.39 and 2 at 4.00 Å) and 6 Mg (4 at 3.40 and 2 at 3.55 Å)", "Mg": "4 Cu (2 at 2.68, 1 at 2.81 and 1 at 2.90 Å), 3 Mg (1 at 3.09 and 2 at 3.16 Å) and 5 La (2 at 3.40, 1 at 3.55 and 2 at 3.67 Å)", "Cu1": "2 Mg at 2.81 Å (143° apart), 6 La (4 at 3.11 and 2 at 3.15 Å) and 1 Cu at 3.37 Å", "Cu2": "6 Mg (4 at 2.68 and 2 at 2.90 Å) and 3 La (2 at 3.05 and 1 at 3.55 Å)"}, "lowest_mixture_of_other_formulas": [{"formula": "LaMg2Cu", "space_group": "Cmcm", "share_of_atoms": 0.727, "formation_energy_eV_per_atom": -0.171, "structure_is_from": "OQMD"}, {"formula": "LaCu2", "space_group": "P6/mmm", "share_of_atoms": 0.273, "formation_energy_eV_per_atom": -0.195, "structure_is_from": "the Materials Project"}], "energy_above_that_mixture_meV_per_atom": 50}, "structure": {"cell": {"a": 3.997, "b": 8.239, "c": 15.105}, "sites": [["La", "2a", 0, 0, 0], ["La", "4j", 0.5, 0, 0.3878], ["Mg", "8l", 0, 0.3123, 0.3234], ["Cu", "4h", 0, 0.2042, 0.5], ["Cu", "4i", 0, 0, 0.2351]], "relaxed_in": "r²SCAN", "before_relaxation": {"source": "a calculated one from the Alexandria database", "space_group": "Immm", "cell": {"a": 4.018, "b": 8.242, "c": 15.143}, "sites": [["La", "2a", 0, 0, 0], ["La", "4j", 0.5, 0, 0.3865], ["Mg", "8l", 0, 0.3118, 0.3248], ["Cu", "4h", 0, 0.2011, 0.5], ["Cu", "4i", 0, 0, 0.2344]]}}, "notes_on_the_results": {"notes": ["No lower state came from starting with parallel or opposed spins."]}, "run_times": {"relaxation_and_ground_state": ["The learned potential PET-MAD, first guess at the structure, which DFT may not use (11 atoms): 17 s on 4 vCPUs (Intel Xeon).", "r²SCAN single point, 8 runs (11 atoms): from 10 s (135 k-points, light settings) to 37 s (135 k-points, spin-polarised, light settings) on 4 vCPUs (AMD EPYC), summing to 3.1 min.", "r²SCAN single point, 4 runs: from 6 s (11 atoms, 400 k-points) to 27 s (22 atoms, 72 k-points, spin-polarised, light settings) on 16 vCPUs (AMD EPYC), summing to 78 s.", "r²SCAN relaxation (11 atoms, 192 k-points, 8 steps): 20 s on 16 vCPUs (AMD EPYC).", "r²SCAN single point with band energies (11 atoms, 192 k-points, bands at 193 k-points): 22 s on 16 vCPUs (AMD EPYC).", "Together these used 46 vCPU-minutes."]}}